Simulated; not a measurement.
{"formula": "TaNbGa2", "space_group": "Pmc2_1", "property": "plasma frequency and Fermi velocity", "method": {"name": "r²SCAN", "program": "The DFT code and BoltzTraP2 26.3.1", "known_error": "In our tests on 28 metals, its plasma frequencies missed the measured ones by 13% in the median and were mostly too high, most of all in the magnets Fe and FeSn, at 1.7 and 2.6 times the measured."}, "notes": ["BoltzTraP2 interpolated the bands from 4680 irreducible k-points. The sums over the Fermi surface are at 300 K, without spin–orbit coupling. The plasma frequency is Drude's, unscreened. All electrons are taken to have one mean free path λ, which isn't calculated. Correlations that make electrons heavier are left out."], "values": {"plasma_frequency_eV": 2.79, "rms_fermi_velocity_1e5_m_per_s": 5.25, "resistivity_times_mean_free_path_1e-16_ohm_m2": 34.0, "lowest_plasma_frequency_eV": 2.37, "highest_plasma_frequency_eV": 3.04, "resistivity_times_mean_free_path_along_best_axis_1e-16_ohm_m2": 29.7, "resistivity_times_mean_free_path_along_worst_axis_1e-16_ohm_m2": 45.3}, "structure": {"cell": {"a": 3.73, "b": 5.237, "c": 6.71}, "sites": [["Ta", "2a", 0, 0.1292, 0], ["Nb", "2b", 0.5, 0.3699, 0.3334], ["Ga", "2a", 0, 0.3901, 0.6177], ["Ga", "2b", 0.5, 0.1106, 0.7154]], "relaxed_in": "r²SCAN", "starting_structure": "a calculated one from the Alexandria database"}, "ground_state": {"method": "r²SCAN", "program": "dft", "energy_above_hull_meV_per_atom": 70, "magnetic_order": "none"}, "notes_on_the_results": {"notes": ["The plasma frequency is 3.04 eV along b, 2.92 along c and 2.37 along a, with a root mean square of 2.79. On their own k-mesh, these sums have 0.18 states per eV and atom at the Fermi level.", "The resistivity times λ is 29.7 × 10⁻¹⁶ Ω m² along c, 30.7 along b and 45.3 along a, with a harmonic mean of 34.0."]}, "run_times": {"this_property": ["r²SCAN single point with band energies (8 atoms, 360 k-points, bands at 105 k-points): 19 s on 4 vCPUs (AMD EPYC).", "r²SCAN single point with band energies, 10 runs (8 atoms, 360 k-points): from 11 s (bands at 320 k-points) to 35 s (bands at 1,560 k-points) on 16 vCPUs, summing to 3.5 min.", "BoltzTraP2, band interpolation and Boltzmann transport, 4 runs (8 atoms, 7 bands): from 6 s (260 irreducible k-points) to 22 s (1,755 irreducible k-points) on 4 vCPUs (AMD EPYC), summing to 43 s.", "BoltzTraP2, band interpolation and Boltzmann transport (8 atoms, 7 bands, 4,680 irreducible k-points): 1.9 min on 32 vCPUs (AMD EPYC).", "Together these used 2.0 vCPU-hours."]}}